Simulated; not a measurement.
{"formula": "TiNbB4", "space_group": "P6/mmm", "property": "optical response and colour of a metal", "method": {"name": "r²SCAN", "program": "dft", "known_error": "In our tests on 21 metals, its reflectance near 633 nm missed the measured one by 4 percentage points in the median, but by 19 to 28 in copper, TiN and AuAl₂, and in an earlier test by 38 in VN."}, "notes": ["The spectrum is that of independent particles, without local fields or spin–orbit coupling. The free electrons' damping isn't calculated, but taken as 0.1 eV. The transitions between bands are smeared by 0.1 eV, and their lifetimes, which would smooth peaks and dips, are left out.", "A reflectance is a flat surface's at normal incidence, and the colour is that of its mirror reflection in daylight. They and ε are means over polarisations. The film is free-standing and has that mean ε, and the sunlight is AM1.5G. The sphere is far smaller than the wavelength, and a value for a range is a mean over photon energy.", "The lowest plasmon is taken as the first energy at which ε₁ rises through zero with an ε₂ under 2, or under 5 if that zero is sharp. The strongest peak of energy loss can lie far higher. Over 8 eV ε₁ often grazes zero, so the plasmon can be many eV wide, and another zero could have counted. Its energy hasn't been tested against measurement."], "values": {"unscreened_plasma_energy_of_free_electrons_eV": 6.78, "least_unscreened_plasma_energy_over_polarisations_eV": 6.7, "polarisation_of_plasmon_and_onset": "none, as they are those of the mean ε", "lowest_plasmon_eV": 23.32, "interband_onset_eV": null, "reflectance_percent": {"450 nm": 48, "550 nm": 48, "633 nm": 58, "650 nm": 59}, "permittivity_at_633_nm": {"ε1": -5.6, "ε2": 16}, "interband_ε2": {"0.5 eV": 41, "0.75 eV": 26, "1 eV": 27, "1.25 eV": 24, "1.5 eV": 18, "2 eV": 15, "3 eV": 13, "5 eV": 9.3}, "plasmonic_quality_−ε1/ε2_at_633_nm": 0.35, "colour_CIELAB": {"L*": 76, "a*": 6, "b*": 2, "C*": 6}, "sunlight_absorbed_by_an_opaque_piece_percent": 37, "daylight_through_a_10_nm_film_percent": 30, "width_of_hyperbolic_range_eV": 0.0, "absorption_of_a_small_sphere_in_water_um2_per_um3": {"400 to 700 nm": 17, "700 to 1350 nm": 5.5}, "mean_interband_ε2_from_800_to_2500_nm": 26}, "structure": {"cell": {"a": 3.065, "c": 6.538}, "sites": [["Ti", "1a", 0, 0, 0], ["Nb", "1b", 0, 0, 0.5], ["B", "4h", "1/3", "2/3", 0.2417]], "relaxed_in": "r²SCAN", "starting_structure": "a calculated one from the Materials Project"}, "ground_state": {"method": "r²SCAN", "program": "dft", "energy_above_hull_meV_per_atom": 0, "magnetic_order": "none"}, "notes_on_the_results": {"notes": ["The free electrons' plasma energy is 6.78 eV (6.8 across c and 6.7 along c). The mean ε₁ first rises through zero at 2.31 eV, but with an ε₂ of 14 that is too damped to count as a plasmon. The lowest zero that is sharp, or has little loss, is the plasmon at 23.32 eV.", "The mean ε₂ of the transitions between bands is already over 1 at 0.3 eV, the lowest energy that is looked at, so no onset is given. A clear window, in which it stays under 1 just above the plasmon, is looked for only where the plasmon lies under 5 eV.", "At 633 nm, depending on the polarisation, it reflects 55% across c and 63% along c, a contrast of 7 points by the unrounded values.", "The absorption of a small sphere of it in water has no strong, clear peak between 0.5 and 5 eV, but rises to 44 μm² per μm³ by 5 eV. The sphere's plasmon needs ε₁ near −3.5 and a small ε₂.", "From 5.14 eV to 6.90 eV, ε₁ is negative for one polarisation and positive for another, and that is the widest of several such stretches. But to count as hyperbolic it has to be larger in size than ε₂ in both, and no such range is 0.05 eV wide. Within that stretch it comes nearest at 5.88 eV, where ε is 2.9 + 8.0i across c and −1.8 + 9.6i along c."]}, "run_times": {"this_property": ["r²SCAN single point with independent-particle optics (6 atoms, 1,372 k-points, 30 empty bands): 6.2 min on 4 vCPUs (AMD EPYC)."]}}